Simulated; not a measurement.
{"formula": "MgAgGa2", "space_group": "I4/mmm", "property": "orbital make-up of the electronic states", "method": {"name": "r²SCAN, with Löwdin's projections of the states", "program": "our DFT code", "known_error": "In our tests on 61 crystals, our DFT code and VASP agreed within 0.05 eV on a centre and 1 point on a share nine times in ten, but another choice of orbitals often changes a share by 10 to 60% of itself, and typically moves a centre by 0.1 eV, or by 0.3 for an early metal's d and 0.7 for a metal's p."}, "notes": ["Our DFT code projects the states on free atoms' orbitals, made orthogonal by Löwdin's method, and our own script averages over energy, so counts and shares are approximate.", "A shell's centre is the mean energy of the middle 80% of its filled states, over all its element's atoms, and its marks are the means around their 10% and 90% points. Its count includes its share of the bonds, so a formally empty shell has one too.", "Energies are from the Fermi level, and states are counted down to −12 eV, or −17 for Ga 4s and Ga 4p. A shell may have gaps between its marks, so its centre is a mean and needn't be a level. Weight in a distant band can pull a mark far out, and the centre too.", "Densities of states are of both spins, and are converged to about 5%, except beside narrow peaks and in dips. Those at the Fermi level are averaged over about 0.1 eV, so beside a steep edge they take in its tail.", "The rest of the states lies in shells that aren't named, such as most elements' outer s, or in no orbital, as between the atoms. Most metals' empty p shells aren't projected on, so their neighbours' counts and shares take in part of that weight."], "structure": {"cell": {"a": 4.118, "c": 16.629}, "sites": [["Mg", "4e", 0, 0, 0.1259], ["Ag", "4d", 0, 0.5, 0.25], ["Ga", "4c", 0, 0.5, 0], ["Ga", "4e", 0, 0, 0.368]], "relaxed_in": "r²SCAN", "starting_structure": "a calculated one from the Alexandria database"}, "values": {"filled_shells": {"Ag 4d": {"electrons_per_atom": 9.8, "centre_eV": -5.42, "lower_mark_eV": -6.4, "upper_mark_eV": -4.3}, "Ga 4s": {"electrons_per_atom": 1.4, "centre_eV": -5.81, "lower_mark_eV": -9.5, "upper_mark_eV": -1.2}, "Ga 4p": {"electrons_per_atom": 2.4, "centre_eV": -3.56, "lower_mark_eV": -8.0, "upper_mark_eV": -0.6}}, "states_at_the_fermi_level_per_eV_per_atom": 0.28, "mean_states_per_eV_per_atom_in_ranges_from_the_fermi_level": {"−1.5 to 0 eV": 0.33, "−0.3 to 0 eV": 0.33, "0 to 0.3 eV": 0.3, "0 to 1.5 eV": 0.31}, "shares_at_the_fermi_level_percent": {"Ga 4p": 60, "Ga 4s": 18, "Ag 4d": 4, "the rest": 18}, "states_at_the_fermi_level_per_eV_per_atom_of_its_element": {"Ag 4d": 0.048, "Ga 4s": 0.1, "Ga 4p": 0.34}}, "ground_state": {"method": "r²SCAN", "program": "our DFT code", "energy_above_hull_meV_per_atom": 58, "magnetic_order": "none"}, "notes_on_the_results": {"notes": ["Within 1.5 eV of the Fermi level the density of states, per eV and atom and averaged over about 0.1 eV, is highest (0.36) at +1.00 eV. Within 1.5 eV of the Fermi level it is lowest (0.26) at +0.55 eV.", "The remaining notes are on the crystal's structure and ground state.", "The crystal's relaxation began in space group Fmmm with 8 atoms in the primitive cell, and ended within 0.03 Å of the higher symmetry of space group I4/mmm."]}, "run_times": {"this_property": ["Our DFT code, r²SCAN single point with density of states (8 atoms, 9×9×9 k-mesh, 17×17×17 k-mesh for the density of states): 21 s on 16 vCPUs (AMD EPYC)."]}}